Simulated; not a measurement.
{"formula": "RbDyS2", "space_group": "R-3m", "property": "point defect", "of": {"defect": "Fe on Dy's site"}, "method": {"name": "HSE06 supercell at one k-point, with the atoms held where r²SCAN+rVV10 left them after a search in PBEsol, and corrected for its size", "program": "VASP 6.6.1, with our DFT code for the band gap and the permittivities, and pydefect 0.10.1 for the correction", "known_error": "Twelve levels of V to Ni in five semiconductors, none an oxide or halide, lay 0.2 eV too near the valence band on average and up to 0.75."}, "notes": ["Charges from +3 to −3 were calculated, in a supercell of 48 atoms whose images lie 11.3 Å apart. There, at one mean-value k-point, away from Γ, VASP relaxed 39 defect structures with PBEsol, and then, with r²SCAN+rVV10, the best at each charge that the defect held. A relaxation stops, often at its first step in the second functional, once it is predicted to gain under 4 meV more in the first or 8 meV in the second, and that gain is counted. One that runs out of steps may have up to 50 meV left. The size correction (after Kumagai and Oba) uses a static permittivity of 7.3 to 13.0 by axis.", "Only the nearest neighbours are listed, so longer bonds may be left out.", "The remaining notes are on the crystal's structure and ground state.", "Dy is calculated as trivalent, with its 4f electrons held in the core, so their moment and levels are left out. Its PAW file is pslibrary's, regenerated with an added f projector that was set by agreement with VASP.", "The gap in r²SCAN+rVV10 is usually too narrow, but the 4f levels that are left out, above all Pr's and Tb's, can really lie inside a wide gap, and make the real one narrower still."], "caution": "Some of these results are doubtful; see the notes after them.", "structure": {"cell": {"a": 4.036, "c": 22.828}, "sites": [["Rb", "3a", 0, 0, 0], ["Dy", "3b", 0, 0, 0.5], ["S", "6c", 0, 0, 0.2312]], "relaxed_in": "r²SCAN+rVV10", "starting_structure": "a measured one from the Crystallography Open Database"}, "values": {"host_band_gap_eV": 3.19, "stable_charges": [3, 1, 0, -1], "transition_levels": [{"charges": "+3/+1", "above_valence_band_eV": 0.06, "below_conduction_band_eV": 3.14}, {"charges": "+1/0", "above_valence_band_eV": 0.06, "below_conduction_band_eV": 3.13}, {"charges": "0/-1", "above_valence_band_eV": 1.48, "below_conduction_band_eV": 1.72}]}, "ground_state": {"method": "r²SCAN+rVV10", "program": "our DFT code", "energy_above_hull_meV_per_atom": 0, "magnetic_order_without_4f_moments": "none"}, "notes_on_the_results": {"notes": ["VASP then ran HSE06 on six of the defect's structures and on the perfect cell, with the atoms held. Those are the states that were stable in r²SCAN or might become so, with any other spin that lay lowest in PBEsol but that neither of the two could hold, and the hybrid hasn't tested any other charge. The valence-band top is the perfect cell's highest level, moved by r²SCAN's step from its k-point to the true top, and the gap of 3.2 eV is HSE06's by our DFT code. The 4f electrons of Dy are held in the core, so any band edge, level or trapping that they would bring is left out.", "As the Fermi level rises through the gap, the defect's charge goes from +3 to +1, then 0, then −1. (+3/+1) lies 0.06 eV above the valence-band top and 3.14 eV below the conduction-band bottom. It takes more than one electron at once (negative U), and there the charge +2 lies 0.19 eV higher. (+1/0) lies 0.06 eV above the valence-band top and 3.13 eV below the conduction-band bottom. (0/−1) lies 1.48 eV above the valence-band top and 1.72 eV below the conduction-band bottom.", "Counting from the valence-band top, the study from r²SCAN+rVV10's energies, in the same gap, has (+2/+1) at 0.15 eV; (+1/0) at 0.37 eV; (0/−1) at 1.84 eV.", "At a charge of −1, with four unpaired electrons and 95% of the atoms' spin on one Fe, it has 6 S at 2.60 to 2.70 Å, where Dy had 6 S at 2.76 Å. At a charge of 0, with five unpaired electrons and 87% of the atoms' spin on one Fe, it has 6 S at 2.58 Å, where Dy had 6 S at 2.76 Å. At a charge of +1, with four unpaired electrons and 89% of the atoms' spin on one Fe, it has 6 S at 2.48 to 2.58 Å, where Dy had 6 S at 2.76 Å. At a charge of +3, with four unpaired electrons and 89% of the atoms' spin on one Fe, it has 6 S at 2.29 to 2.58 Å, where Dy had 6 S at 2.76 Å, and lies 0.5 Å off the site, and 2 S atoms have moved 0.8 Å towards the defect's site, and two S have formed a bond of 2.15 Å.", "Where Fe has a partly filled d or f shell, its levels are less sure, since its structures and spins come from semilocal functionals, and a hybrid too can misplace such a shell. That near the valence-band top, and at so high a charge, (+3/+1) may not lie in the gap at all, given the error of the correction for the cell's size.", "HSE06 often makes so wide a gap too narrow, by a few tenths of an eV or, in the widest, by over 2 eV, so levels may lie further from one edge or both than is given, and one just inside the true gap may be missed."]}, "run_times": {"this_property": ["Our DFT code, r²SCAN single point, 2 runs (4 atoms): 5 s (100 k-points) and 6 s (432 k-points) on 4 vCPUs (AMD EPYC).", "Our DFT code, r²SCAN single point with band energies, 3 runs (4 atoms): from 5 s (100 k-points, bands at 8 k-points) to 6 s (196 k-points, bands at 4 k-points) on 4 vCPUs (AMD EPYC), summing to 17 s.", "Our DFT code, HSE06 single point (4 atoms, 100 k-points): 11 s on 16 vCPUs (AMD EPYC).", "Our DFT code, r²SCAN DFPT Γ-point phonons, permittivity and Born charges with their ground state (4 atoms, 100 k-points, 240-point k-mesh for the field's response in a reduced basis, 1,400-point k-mesh for the sum of the electric susceptibility): 2.7 min on 4 vCPUs (AMD EPYC).", "pydefect, finite-size charge corrections, 47 runs: 1 to 3 s each on 4 vCPUs, summing to 1.9 min.", "Its runs, timed or not, include those on the perfect crystal, and the semilocal search for the defect's structures."]}}